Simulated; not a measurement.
{"title": "Dissociative adsorption, on bare Re(0001): TiCl₄ dissociates at its bond to Cl", "sort": "dissociative adsorption", "process": "Steps of this sort occur in chemical vapour and atomic layer deposition. These molecules and this surface are one of many combinations that were calculated for comparison, and need not be a working process.", "equation": "TiCl₄ → TiCl₃* + Cl*", "notation": "A star marks what is bound to the surface.", "surface": "bare Re(0001)", "molecules": ["TiCl₄, titanium tetrachloride"], "series": [{"series": "on several surfaces: TiCl₄ dissociates at its bond to Cl", "what_changes": "the surface", "here": "bare Re(0001)"}, {"series": "on bare Re(0001): TiL₄ dissociates at its bond to L", "what_changes": "the ligand L", "here": "Cl"}], "method": {"slab": "The slab was cut from the bulk crystal, with 4 atomic layers. The lowest 2 are held at the bulk's places. The cell has r²SCAN+rVV10's own lattice constants. For this record DFT relaxed all but the 32 held atoms of the slab's 64 (Re₆₄), in a periodic cell of 11.01 by 11.01 Å at 120° (1.05 nm²) that is 27.5 Å high.", "dft": "Plane-wave PAW DFT in our DFT code, with a cutoff of 510 eV (around which the plane waves fade out), a 3×3 mesh of k-points centred on Γ, Gaussian smearing of 0.2 eV and a dipole correction. Each gas is one molecule in a box, at the same cutoff. Structures were converged on r²SCAN+rVV10's own forces, to 0.03 eV/Å unless a doubt says otherwise, by our optimiser, in which a learned potential only chooses the next point. Each energy is then a single point with a search for lower electronic states, magnetic ones included. The values in rev-vdW-DF2 and RPBE are such single points on r²SCAN+rVV10's structures, and not those methods' own minima or saddles. RPBE has no dispersion term, so can put a state that dispersion binds, as it does a large adsorbed molecule, far too high.", "search": "Paths were searched with the potential PET-MAD (PET-MAD-S 1.6, learned from r²SCAN without spin), with D3(BJ) added. From 6 choices of reacting atoms it relaxed 224 poses with the bonds half made, tried to climb from 32 of them to saddles, and drove the bonds from 20 other starts, and found 24 paths, repeats included. The choices were of these sorts: over one Re atom; with the molecule's Ti brought to a Re atom bonded to nine Re, and its Cl to a Re atom bonded to nine Re; with only the ligand brought to a Re atom bonded to nine Re. A second learned potential made 188 further searches for saddles and relaxed 200 poses of the adsorbed gas. 2 of the lowest paths were then tried in DFT. The record gives one that runs downhill from the gas if there is one, and otherwise the lowest, preferring those without side reactions. Each saddle has a negative curvature in DFT, and was followed down on both sides. A lower path, or another reaction altogether, may exist. Any barrier between the gas and the path's start wasn't searched for in DFT.", "zero_point_terms": "They are harmonic, from the vibrations of 6 atoms at and around the reacting bonds, with all the others held. Each is for r²SCAN+rVV10's own states, and needn't suit a method whose value is between others.", "warnings": "The optimiser's points go through the program's interface for dynamics, which can warn of a trajectory's energy whenever the search jumps to an unrelated structure. A real change of electronic state at a given structure shows against its single point, and is then listed as a doubt."}, "known_errors": ["This sort of step missed our check against measurements. Against 10 barriers from the gas to the dissociation of H₂, CH₄ and NH₃ on elemental metals, derived from experiments, r²SCAN+rVV10 was off by 0.34 eV on average (55% of their mean size), and too low in 9. Of 24 differences over 0.3 eV between those cases, r²SCAN+rVV10 had the right sign in 24, and was off by 0.26 eV (35%) on average. Most of the references are for a rigid face, where ours relaxes. That of H₂ on Ru is on the way in from the gas, where ours is a later saddle. No precursor was checked.", "In 97 random steps of this kind, searched with one potential, a second search with twice the tries found a path more than 0.1 eV lower, or one with no barrier, in 16, where barriers averaged 0.9 eV. Three slower ones hadn't ended, and neither search can find a mechanism that wasn't among its routes.", "On our structures, mostly of non-metals, VASP's single points repeated 133 of r²SCAN+rVV10's barriers to 0.008 eV on average (1% of their mean size), and 159 reaction energies to 0.012 eV (1%). A finer k-mesh moved such values by under 0.01 eV on average (under 1%), and by 0.17 eV at most.", "Energies are electronic ones, extrapolated to no smearing, with no zero-point, thermal or entropy terms and no spin–orbit coupling. They hold for this slab and coverage, and the slab's size wasn't varied for this case."], "doubts": ["Some of these results are doubtful; see the notes after them."], "reacting_bonds": {"site_and_mechanism": "with only the ligand brought to a Re atom bonded to nine Re", "bonds_to_break": ["Ti65–Cl66"], "pairs_that_the_search_drew_together": ["Cl66–Re53"]}, "outcome": "One saddle was found on the path.", "values": [{"quantity": "barrier, for a later part of the step", "definition": "The energy of the saddle less that of the adsorbed complex. The path itself starts 0.13 eV above the latter, and no barrier between those two was calculated.", "eV": {"r²SCAN+rVV10": 0.4, "rev-vdW-DF2": 0.37, "RPBE": 0.41}, "agreement": "The slab's 2 methods with dispersion span 0.03 eV, or 8% of r²SCAN+rVV10's value.", "zero_point_term_to_add_eV": {"r²SCAN+rVV10": -0.01}}, {"quantity": "saddle's energy from the gas, for a later part of the step", "definition": "The energy of the saddle less that of the reactants apart. It's negative where the saddle lies below the gas's level.", "eV": {"r²SCAN+rVV10": -2.77, "rev-vdW-DF2": -2.3, "RPBE": -0.36}, "agreement": "The slab's 2 methods with dispersion agree on the sign, and span 0.47 eV, or 17% of r²SCAN+rVV10's value. RPBE, without dispersion, has the same sign as r²SCAN+rVV10.", "zero_point_term_to_add_eV": {"r²SCAN+rVV10": 0.0}}, {"quantity": "reverse barrier, for a part of the step, with further reactions", "definition": "The energy of the saddle less that of the path's end. It isn't that of the equation as written, since other bonds have changed too (in the path's end, Re49–Ti65, Re50–Cl67, Re53–Ti65, Re54–Ti65, Re54–Cl67, Re55–Cl67 and Re58–Ti65 formed, and Ti65–Cl67 parted).", "eV": {"r²SCAN+rVV10": 0.24, "rev-vdW-DF2": 0.22, "RPBE": 0.23}, "agreement": "The slab's 2 methods with dispersion span 0.02 eV, or 8% of r²SCAN+rVV10's value.", "zero_point_term_to_add_eV": {"r²SCAN+rVV10": -0.01}}, {"quantity": "adsorption energy", "definition": "The energy of the adsorbed complex less that of the reactants apart. It's negative where the gas binds, before it reacts. Only places near the reacting sites were searched.", "eV": {"r²SCAN+rVV10": -3.17, "rev-vdW-DF2": -2.68, "RPBE": -0.77}, "agreement": "The slab's 2 methods with dispersion agree on the sign, and span 0.49 eV, or 15% of r²SCAN+rVV10's value. RPBE, without dispersion, has the same sign as r²SCAN+rVV10.", "zero_point_term_to_add_eV": {"r²SCAN+rVV10": 0.01}}, {"quantity": "reaction energy, with further reactions", "definition": "The energy of the path's end less that of the reactants apart. It's negative where the step releases energy. The product is the minimum in which this path ends, and may not be the lowest. It isn't that of the equation as written, since other bonds have changed too (in the path's end, Re49–Ti65, Re50–Cl67, Re53–Ti65, Re54–Ti65, Re54–Cl67, Re55–Cl67 and Re58–Ti65 formed, and Ti65–Cl67 parted).", "eV": {"r²SCAN+rVV10": -3.0, "rev-vdW-DF2": -2.53, "RPBE": -0.59}, "agreement": "The slab's 2 methods with dispersion agree on the sign, and span 0.47 eV, or 16% of r²SCAN+rVV10's value. RPBE, without dispersion, has the same sign as r²SCAN+rVV10.", "zero_point_term_to_add_eV": {"r²SCAN+rVV10": 0.01}}, {"quantity": "reaction energy to the lowest product found", "definition": "The same equation's energy, to the lowest product of a separate search over sites and conformers, which a learned potential proposed and DFT relaxed. No path to that product was calculated. This case's series take this value. Its route or site, before it relaxed: with only the ligand brought to a Re atom bonded to nine Re. In it Ti65 is bonded to Cl68, Cl67, Cl69, Re57, Re60, Re61 and Re56; Cl66 is bonded to Re54, Re49 and Re53.", "eV": {"r²SCAN+rVV10": -3.11, "rev-vdW-DF2": -2.6, "RPBE": -0.73}, "agreement": "The slab's 2 methods with dispersion agree on the sign, and span 0.51 eV, or 16% of r²SCAN+rVV10's value. RPBE, without dispersion, has the same sign as r²SCAN+rVV10."}], "notes": ["In the potential, 4 of the 24 paths that were found reached the product with no saddle.", "No rate is given, since the barrier or the vibrations that were calculated don't support one."], "states": {"about": "All of these are r²SCAN+rVV10's, unless a key names another method. An atom's number is its place in the cell, and a bonded neighbour is any atom within about 1.3 times the sum of the covalent radii, which at a saddle can be a mere contact. Energies count from the surface before the step, with any arriving gas far away. An imaginary wavenumber is from DFT's curvature along a direction that the optimiser's model gave, so its size is a lower limit. Atoms' moments are Hirshfeld's. Where a molecule has no bound empty level, its LUMO is a state of its box. A d band's centre is taken from 10 eV below the Fermi level to 5 eV above. The dipole is the whole cell's, and is positive where its positive end is on top.", "in_order": [{"state": "the surface before the step", "is": "a minimum", "bonded_neighbours_Å": {"Re53": "9 Re at 2.62 to 2.75"}, "bader_charges_e": {"Re53": -0.08}, "work_function_eV": 5.12, "d_band_centres_from_the_fermi_level_eV": {"Re53": -0.62}, "dipole_e_Å": 0.11}, {"state": "the arriving gas", "is": "a molecule of TiCl₄", "lengths_Å": {"Ti65–Cl66": 2.17}, "bonded_neighbours_Å": {"Ti65": "Cl69 2.17, Cl67 2.17, Cl68 2.17, Cl66 2.17", "Cl66": "Ti65 2.17"}, "bader_charges_e": {"Ti65": 2.03, "Cl66": -0.51}, "homo_lumo_gap_eV": {"r²SCAN+rVV10": 4.07}}, {"state": "the adsorbed complex", "is": "a minimum off the path, the lowest that was found with the gas whole, which may lie at another site", "energy_eV": -3.17, "lengths_Å": {"Ti65–Cl66": 2.44, "Ti65–Re49": 2.56, "Ti65–Re53": 2.57}, "bonded_neighbours_Å": {"Re49": "Cl68 2.55, Ti65 2.56, 9 Re at 2.63 to 2.87", "Re53": "Cl66 2.54, Ti65 2.57, 9 Re at 2.64 to 2.87", "Ti65": "Cl67 2.38, Cl69 2.38, Cl66 2.44, Cl68 2.47, Re49 2.56, Re53 2.57, Re52 3.09, Re54 3.22", "Cl66": "Ti65 2.44, Re53 2.54"}, "bader_charges_e": {"Re49": -0.08, "Re53": -0.07, "Ti65": 1.61, "Cl66": -0.59, "sum over the atoms from the gas": -0.81}, "work_function_eV": 4.82, "dipole_e_Å": 0.28, "other_bonds_since_the_reactants": "Re49–Ti65, Re49–Cl68, Re52–Ti65, Re52–Cl67, Re53–Ti65, Re54–Ti65, Re54–Cl69 and Re61–Cl68 formed"}, {"state": "the path's start", "is": "a minimum", "energy_eV": -3.04, "lengths_Å": {"Ti65–Cl66": 2.84, "Cl66–Re53": 2.54}, "other_bonds_since_the_reactants": "Re49–Ti65, Re49–Cl69, Re50–Cl67, Re52–Cl66, Re53–Ti65, Re54–Ti65, Re54–Cl67, Re55–Cl67 and 3 more formed, and Ti65–Cl67 parted"}, {"state": "the saddle", "is": "a saddle", "energy_eV": -2.77, "lengths_Å": {"Ti65–Cl66": 3.73, "Cl66–Re53": 3.22}, "imaginary_wavenumber_per_cm": 102, "bonded_neighbours_Å": {"Re53": "Ti65 2.50, 9 Re at 2.61 to 2.84", "Ti65": "Cl68 2.32, Cl69 2.33, Re54 2.49, Re53 2.50, Re58 3.00, Re49 3.17", "Cl66": "Re56 2.47, Re52 2.52"}, "bader_charges_e": {"Re53": -0.24, "Ti65": 1.48, "Cl66": -0.56, "sum over the atoms from the gas": -0.93}, "moments_muB": {"cell": 0.38, "Re53": 0.03, "Ti65": 0.28, "Cl66": 0.01}, "work_function_eV": 4.75, "dipole_e_Å": 0.32, "other_bonds_since_the_reactants": "Re49–Ti65, Re49–Cl69, Re50–Cl67, Re52–Cl66, Re53–Ti65, Re54–Ti65, Re54–Cl67, Re55–Cl67 and 3 more formed, and Ti65–Cl67 parted"}, {"state": "the path's end", "is": "a minimum", "energy_eV": -3.0, "lengths_Å": {"Ti65–Cl66": 4.46, "Cl66–Re53": 3.8}, "bonded_neighbours_Å": {"Re53": "Ti65 2.47, 9 Re at 2.61 to 2.83", "Ti65": "Cl68 2.32, Cl69 2.33, Re53 2.47, Re54 2.51, Re58 2.98, Re49 3.19", "Cl66": "Re51 2.52, Re56 2.54, Re52 2.58"}, "bader_charges_e": {"Re53": -0.29, "Ti65": 1.47, "Cl66": -0.56, "sum over the atoms from the gas": -0.94}, "moments_muB": {"cell": 0.38, "Re53": 0.03, "Ti65": 0.26, "Cl66": 0.0}, "work_function_eV": 4.73, "dipole_e_Å": 0.33, "other_bonds_since_the_reactants": "Re49–Ti65, Re49–Cl69, Re50–Cl67, Re51–Cl66, Re52–Cl66, Re53–Ti65, Re54–Ti65, Re54–Cl67 and 4 more formed, and Ti65–Cl67 parted"}]}, "structures": {"about": "Positions in Å of the reacting groups and the atoms that hold them, with the vacuum along +z. The slab is periodic in its plane, so two bonded atoms may be printed a cell apart. The minima and saddles are r²SCAN+rVV10's.", "the path's start": "Re49 1.35 0.78 12.68; Re50 -0.02 3.18 12.62; Re51 -1.40 5.55 12.60; Re52 2.75 -1.61 12.62; Re53 4.16 0.77 12.62; Re54 2.75 3.21 12.62; Re55 1.38 5.61 12.63; Re56 5.55 -1.61 12.63; Re58 5.49 3.17 12.71; Ti65 3.41 1.97 14.69; Cl66 4.25 -0.75 14.65; Cl67 1.48 4.06 14.64; Cl68 5.34 3.08 15.38; Cl69 1.44 0.83 15.27", "the saddle": "Re49 1.39 0.78 12.69; Re50 -0.02 3.17 12.63; Re51 -1.40 5.54 12.58; Re52 2.76 -1.62 12.64; Re53 4.17 0.76 12.60; Re54 2.74 3.22 12.62; Re55 1.38 5.61 12.61; Re56 5.52 -1.63 12.66; Re58 5.50 3.18 12.71; Ti65 3.54 2.02 14.66; Cl66 4.17 -1.65 14.73; Cl67 1.38 4.07 14.61; Cl68 5.45 3.14 15.35; Cl69 1.64 0.82 15.30", "the path's end": "Re49 1.39 0.77 12.68; Re50 -0.03 3.18 12.62; Re51 -1.40 5.57 12.64; Re52 2.77 -1.60 12.62; Re53 4.17 0.77 12.59; Re54 2.74 3.20 12.63; Re55 1.40 5.60 12.61; Re56 5.49 -1.60 12.66; Re58 5.50 3.18 12.71; Ti65 3.58 1.99 14.66; Cl66 4.15 -2.44 14.64; Cl67 1.39 4.04 14.61; Cl68 5.48 3.14 15.34; Cl69 1.71 0.75 15.31"}, "notes_on_the_results": {"doubts": ["At the path's start Ti65–Cl66 parted already. No saddle was located for that, and one may lie higher.", "By the path's start, Re49–Ti65, Re50–Cl67, Re53–Ti65, Re54–Ti65, Re54–Cl67, Re55–Cl67 and Re58–Ti65 formed, and Ti65–Cl67 parted too. The equation doesn't show that, and the energies include it."]}, "run_times": ["search for the step's paths with the learned potential PET-MAD and D3(BJ) (69 atoms): 2,561 s on 16 vCPUs (AMD EPYC).", "first guesses at the step's saddles with the learned potential PET-MAD and D3(BJ) (69 atoms): 302 s on 16 vCPUs (AMD EPYC).", "searches for saddles and their ends with a learned potential, and not DFT, 3 runs (69 atoms): 34 to 110 s each on one shared H100.", "turning groups about their bonds, with no energies: 2 s on 4 vCPUs (AMD EPYC).", "relaxations with a learned potential, and not DFT, 2 runs (69 atoms): 28 to 38 s each on one shared H100.", "checks of the proposed structures with the learned potential PET-MAD and D3(BJ), 2 runs (69 atoms): 14 to 90 s each on 8 vCPUs (AMD EPYC, Intel Xeon).", "r²SCAN+rVV10 relaxation in our DFT code, with the learned potential PET-MAD choosing the steps, 9 runs (64 to 69 atoms): 100 to 504 s each on 16 vCPUs (AMD EPYC, Intel Xeon).", "r²SCAN+rVV10 single point in our DFT code, with a search for lower electronic states, 12 runs (64 to 69 atoms): 559 to 3,362 s each on 16 vCPUs (AMD EPYC, Intel Xeon, Intel Xeon 6975P-C, Intel Xeon Platinum 8259CL, Intel Xeon Platinum 8488C).", "r²SCAN+rVV10 relaxation of a molecule in our DFT code, with the learned potential PET-MAD choosing the steps (5 atoms): 15 s on 8 vCPUs (AMD EPYC).", "r²SCAN+rVV10 single point of a molecule in our DFT code, with a search for lower electronic states (5 atoms): 28 s on 8 vCPUs (AMD EPYC).", "r²SCAN+rVV10 search for saddles and their ends in our DFT code, with the learned potential PET-MAD choosing the steps (69 atoms): 23,923 s on 16 vCPUs (Intel Xeon).", "search for the lowest product with the learned potential PET-MAD and D3(BJ) (69 atoms): 278 s on 16 vCPUs (AMD EPYC).", "rev-vdW-DF2 single point in our DFT code, with a search for lower electronic states, 2 runs (64 to 69 atoms): 291 to 351 s each on 16 vCPUs (AMD EPYC).", "RPBE single point in our DFT code, with a search for lower electronic states, 2 runs (64 to 69 atoms): 303 to 572 s each on 16 vCPUs (AMD EPYC, Intel Xeon Platinum 8488C).", "rev-vdW-DF2 single point of a molecule in our DFT code, with a search for lower electronic states (5 atoms): 15 s on 8 vCPUs (AMD EPYC).", "RPBE single point of a molecule in our DFT code, with a search for lower electronic states (5 atoms): 8 s on 8 vCPUs (AMD EPYC).", "rev-vdW-DF2 single points on 3 structures in our DFT code, with a search for lower electronic states (69 atoms): 421 s on 32 vCPUs (AMD EPYC).", "RPBE single points on 3 structures in our DFT code, with a search for lower electronic states (69 atoms): 416 s on 32 vCPUs (AMD EPYC).", "r²SCAN+rVV10 force constants by finite differences in our DFT code, 4 runs (64 to 69 atoms): 421 to 2,290 s each on 16 vCPUs (AMD EPYC, Intel Xeon, Intel Xeon Platinum 8488C).", "r²SCAN+rVV10 force constants by finite differences in our DFT code (5 atoms): 82 s on 8 vCPUs (AMD EPYC)."]}